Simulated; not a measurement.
{"formula": "CaRuAsF", "space_group": "P4/nmm", "property": "plasma frequency and Fermi velocity", "method": {"name": "r²SCAN", "program": "The DFT code and BoltzTraP2 26.3.1", "known_error": "In our tests on 28 metals, its plasma frequencies missed the measured ones by 13% in the median and were mostly too high, most of all in the magnets Fe and FeSn, at 1.7 and 2.6 times the measured."}, "notes": ["BoltzTraP2 interpolated the bands from 369 irreducible k-points. The sums over the Fermi surface are at 300 K, without spin–orbit coupling. The plasma frequency is Drude's, unscreened. All electrons are taken to have one mean free path λ, which isn't calculated. Correlations that make electrons heavier are left out."], "caution": "Some of these results are doubtful; see the notes after them.", "values": {"plasma_frequency_eV": 2.64, "rms_fermi_velocity_1e5_m_per_s": 4.4, "resistivity_times_mean_free_path_1e-16_ohm_m2": 32.3, "lowest_plasma_frequency_eV": 0.17, "highest_plasma_frequency_eV": 3.23, "resistivity_times_mean_free_path_along_best_axis_1e-16_ohm_m2": 21.6, "resistivity_times_mean_free_path_along_worst_axis_1e-16_ohm_m2": null}, "structure": {"origin_choice": 2, "cell": {"a": 4.053, "c": 8.082}, "sites": [["Ca", "2c", 0.25, 0.25, 0.3492], ["Ru", "2a", 0.75, 0.25, 0], ["As", "2c", 0.25, 0.25, 0.8367], ["F", "2b", 0.75, 0.25, 0.5]], "relaxed_in": "r²SCAN", "starting_structure": "a calculated one, made by putting other elements into a structure from the Materials Project or the Crystallography Open Database and relaxing it with the learned potential PET-OMat"}, "ground_state": {"method": "r²SCAN", "program": "dft", "energy_above_hull_meV_per_atom": 0, "magnetic_order": "none"}, "notes_on_the_results": {"notes": ["The plasma frequency is 3.23 eV in the ab plane and 0.17 along c, with a root mean square of 2.64. On their own k-mesh, these sums have 0.23 states per eV and atom at the Fermi level.", "The resistivity times λ is 21.6 × 10⁻¹⁶ Ω m² in the ab plane and 8400 along c, with a harmonic mean of 32.3. A product of over 999 isn't given as a value, since it is only rough, and the k-mesh's noise can make it far too low.", "A plasma frequency under 0.2 eV may be mostly the k-mesh's noise."]}, "run_times": {"this_property": ["r²SCAN single point with band energies, 2 runs (8 atoms, 384 k-points): 17 s (bands at 65 k-points) and 19 s (bands at 160 k-points) on 4 vCPUs (AMD EPYC).", "r²SCAN single point with band energies, 3 runs (8 atoms, 384 k-points): from 8 s (bands at 369 k-points) to 10 s (bands at 320 k-points) on 16 vCPUs (AMD EPYC), summing to 28 s.", "BoltzTraP2, band interpolation and Boltzmann transport, 3 runs (8 atoms, 6 bands): from 3 s (65 irreducible k-points) to 4 s (369 irreducible k-points) on 4 vCPUs (Intel Xeon), summing to 10 s.", "Together these used 11 vCPU-minutes."]}}